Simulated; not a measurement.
{"formula": "Nb2MnRh9", "space_group": "P4/mmm", "property": "magnetic moments under pressure", "method": {"name": "r²SCAN, from cells of slightly less and more volume with the shape and atoms relaxed, at 0 K", "program": "dft", "known_error": "In our tests of r²SCAN on three strongly magnetic metals, the net moment's fall with pressure was within 12% of the measured one in two of them, but three times too small in YFe₂, and in 29 crystals whose d ln m/d ln V was 1 or more, another meta-GGA found no magnetic order in half, and typically differed by a factor of two in the rest."}, "notes": ["The remaining notes are on the crystal's structure and ground state.", "r²SCAN can give a metal moments that are too large, or that the real one lacks, and can choose the wrong order."], "caution": "The crystal's structure or ground state is in some doubt; see the notes after the results.", "values": {"log_moment_slope_with_log_volume": 0.68, "hydrostatic_bulk_modulus_GPa": 249}, "structure": {"cell": {"a": 3.852, "c": 11.522}, "sites": [["Nb", "2g", 0, 0, 0.3289], ["Mn", "1a", 0, 0, 0], ["Rh", "1c", 0.5, 0.5, 0], ["Rh", "2e", 0, 0.5, 0.5], ["Rh", "2h", 0.5, 0.5, 0.3334], ["Rh", "4i", 0, 0.5, 0.1661]], "relaxed_in": "r²SCAN", "starting_structure": "a calculated one from the Alexandria database"}, "ground_state": {"method": "r²SCAN", "program": "dft", "energy_above_hull_meV_per_atom": 4, "magnetic_order": "ferromagnetic", "kind_of_order_is_decided_in_this_method": false}, "notes_on_the_results": {"notes": ["With 2% less and more volume (steps of 0.02 in ln V), and the shape and atoms relaxed, in the same magnetic order, the pressure changes by +5.24 and −4.73 GPa, which is a bulk modulus of 249 GPa. Each 1% of volume changes a by 0.34% and c by 0.33%.", "The integral of the spin density's size, which is 0.40 μB per atom, changes by −1.42% when squeezed and by +1.31% when stretched, so d ln m/d ln V is 0.68. The net moment changes by −0.056 and +0.062 μB per formula unit.", "The remaining notes are on the crystal's structure and ground state.", "The magnetic order is undecided, since the lowest states are too close to rank with confidence."]}, "run_times": {"this_property": ["r²SCAN relaxation in a fixed cell, 5 runs (12 atoms, 486 k-points, spin-polarised): from 9 s (1 step) to 49 s (4 steps) on 16 vCPUs, summing to 2.1 min."]}}